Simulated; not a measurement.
{"formula": "HfTiCuZn", "space_group": "F-43m", "property": "magnetic ground state among collinear orders", "method": {"name": "r²SCAN", "program": "dft", "known_error": "On metals with no moment on V to Ni or in an f shell in our tests, it told rightly whether a magnet has a net moment or is an antiferromagnet in 4 of 7, gave moments to 7 of 18 that have no magnetic order, and made weak magnets' moments several times too large. Its competing phases and elements may have used any of our builds. Put on one zero, their energies agreed within 0.13 meV per atom in nine of ten, but about one magnetic run in fifty ended in another state."}, "notes": ["The moments are spins alone, and a site's is that within a sphere whose radius is about 0.4 of its atom's shortest bond.", "The values with spin–orbit coupling rest on a further run, with no atom moved and the spins started along c. All the others leave it out.", "r²SCAN can give a metal moments that are too large, or that the real one lacks, and can choose the wrong order."], "caution": "Some of these results are doubtful; see the notes after them.", "values": {"magnetic_order": "antiferromagnetic", "kind_of_order_is_decided_in_this_method": true, "net_moment_μB_per_formula_unit": 0.0, "site_moments_μB": {"Hf": [0.05, -0.05], "Ti": [0.97, -0.97]}, "with_spin_orbit": {"sizes_of_spin_moments_μB": {"Ti": 0.96}}, "without_it_on_the_same_k_points": {"sizes_of_spin_moments_μB": {"Ti": 0.97}}, "list_of_orders": [{"order": "the ground state's order (spins opposed in 2/3 of the Ti–Ti pairs at 4.51 Å and none at 6.38 Å)", "energy_meV_per_magnetic_atom": -7.7}, {"order": "spins opposed in 2/3 of the Ti–Ti pairs at 4.51 Å and 1/3 at 6.38 Å", "energy_meV_per_magnetic_atom": -7.6}, {"order": "parallel spins", "energy_meV_per_magnetic_atom": 0}, {"order": "spins opposed in half of the Ti–Ti pairs at 4.51 Å and all at 6.38 Å", "energy_meV_per_magnetic_atom": 14.1}]}, "structure": {"cell": {"a": 6.375}, "sites": [["Hf", "4a", 0, 0, 0], ["Ti", "4b", 0.5, 0.5, 0.5], ["Cu", "4c", 0.25, 0.25, 0.25], ["Zn", "4d", 0.75, 0.75, 0.75]], "relaxed_in": "r²SCAN", "starting_structure": "a calculated one from the Alexandria database"}, "ground_state": {"method": "r²SCAN", "program": "dft", "energy_above_hull_meV_per_atom": 71}, "notes_on_the_results": {"notes": ["By their coarse meshes of k-points, the list's energies can be several meV off.", "Spins are opposed in 2/3 of the Ti–Ti pairs at 4.51 Å and in none at 6.38 Å. The spins form alternating (100) layers, 3.2 Å apart.", "This is the lowest state found from five collinear starts. The list's distances and energies, per Ti, are from rougher runs with fewer k-points, on the structure relaxed from parallel spins. With the two compared states relaxed and with the full k-points, this state lies 14.7 meV per Ti below parallel spins. The list leaves out the state without moments, which lies at +142.", "In its magnetic order, a distortion strains the crystal by up to 0.5%, which is averaged out in the structure that is given."]}}